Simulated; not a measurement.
{"formula": "GaAlF6", "space_group": "R-3", "property": "surface energy and band edges", "of": {"face": "(0 1 -1 2)", "termination": "F, with 2 F at 1.35 Å beneath it as cut"}, "method": {"name": "r²SCAN on a slab, with HSE06 for the band edges that are marked so", "program": "dft", "known_error": "In our tests on ten faces, ionisation energies were on average 0.4 eV off in HSE06 and 0.8 in r²SCAN, and up to 1.1 and 1.7 too low (MgO), and seven faces' affinities 0.3 and 0.4 eV off on average, and up to 0.9 and 1.2; the surface energy is untested."}, "notes": ["The band edges are the crystal's own, and leave out the face's states in the gap.", "The cut parts a slightly buckled plane of atoms, and a face that ends in the whole plane can have very different values.", "The cut breaks 8.0 Ga–F (1.89 Å) bonds per nm², for the two new faces together.", "The slab is bare and stoichiometric. A learned potential (PET-OMat) chose its cut and starting positions, from which r²SCAN relaxed it, with its middle held. A reconstruction may have been missed.", "The remaining notes are on the crystal's structure and ground state.", "The gap of a halide in r²SCAN is typically 25 to 35% too narrow, by our tests."], "caution": "Some of these results are doubtful; see the notes after them.", "structure": {"cell": {"a": 4.903, "c": 12.792}, "sites": [["Ga", "3a", 0, 0, 0], ["Al", "3b", 0, 0, 0.5], ["F", "18f", 0.0082, 0.3986, 0.2481]], "relaxed_in": "r²SCAN", "starting_structure": "a calculated one from the Alexandria database", "slab": {"atoms": 40, "thickness_A": 17.7, "surface_cell": {"a": 4.9, "b": 5.12, "gamma": 90.0}}}, "values": {"surface_energy_J_per_m2": 0.95, "ionisation_energy_eV": 12.2, "electron_affinity_eV": 4.79, "ionisation_energy_hse06_eV": 13.37, "electron_affinity_hse06_eV": 4.44, "gap_at_face_eV": 5.01, "filled_surface_states_above_valence_top_eV": 2.16, "empty_surface_states_below_conduction_bottom_eV": 0.24, "tensile_surface_stress_averaged_over_directions_N_per_m": 0.6, "outer_atoms_move_out_from_slab_middle_A": {"F": 0.01}}, "ground_state": {"method": "r²SCAN", "program": "dft", "energy_above_hull_meV_per_atom": 4, "magnetic_order": "none"}, "notes_on_the_results": {"notes": ["The gap is wider than any in our tests, so the band edges may be off by more than in those."]}, "run_times": {"this_property": ["The learned potential PET-OMat, first guess at the structure, which DFT may not use (8 atoms): 8 s on 4 vCPUs (AMD EPYC).", "The learned potential PET-OMat, screening and relaxations of candidate slabs, 4 runs (at most 128 atoms): from 39 s (1 face) to 10 min (13 faces) on 16 vCPUs (AMD EPYC), summing to 14 min.", "r²SCAN relaxation in a fixed cell, 8 runs (cell with vacuum): from 14 s (24 atoms, 16 k-points, 6 steps) to 35 s (64 atoms, 12 k-points, 6 steps) on 16 vCPUs (AMD EPYC), summing to 3.1 min.", "r²SCAN single point, 8 runs (cell with vacuum): from 9 s (24 atoms, 20 k-points) to 19 s (64 atoms, 12 k-points) on 16 vCPUs (AMD EPYC), summing to 1.8 min.", "r²SCAN single point, 7 runs: from 6 s (8 atoms, 150 k-points) to 28 s (40 atoms, 6 k-points, cell with vacuum) on 4 vCPUs, summing to 1.7 min.", "r²SCAN single point with band energies, 4 runs (cell with vacuum): from 26 s (40 atoms, 20 k-points, bands at 38 k-points) to 37 s (64 atoms, 12 k-points, bands at 29 k-points) on 16 vCPUs (AMD EPYC), summing to 2.2 min.", "r²SCAN single point with band energies, 2 runs (8 atoms, bands at 1 k-point): 3 s (4×4×4 k-mesh) and 3 s (98 k-points) on 4 vCPUs (AMD EPYC).", "HSE06 single point with band energies (8 atoms, 4×4×4 k-mesh, bands at 1 k-point): 9 s on 16 vCPUs (AMD EPYC).", "HSE06 single point, 4 runs (cell with vacuum): from 21 s (24 atoms, 9 k-points) to 45 s (40 atoms, 6 k-points) on 16 vCPUs (AMD EPYC), summing to 2.2 min.", "Together these used 6.4 vCPU-hours.", "These runs were for 4 cuts of its faces together."]}}